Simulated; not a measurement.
{"formula": "Ba4AgAu2", "space_group": "Pnma", "property": "orbital make-up of the electronic states", "method": {"name": "r²SCAN, with Löwdin's projections of the states", "program": "our DFT code", "known_error": "In our tests on 61 crystals, our DFT code and VASP agreed within 0.05 eV on a centre and 1 point on a share nine times in ten, but another choice of orbitals often changes a share by 10 to 60% of itself, and typically moves a centre by 0.1 eV, or by 0.3 for an early metal's d and 0.7 for a metal's p."}, "notes": ["Our DFT code projects the states on free atoms' orbitals, made orthogonal by Löwdin's method, and our own script averages over energy, so counts and shares are approximate.", "A shell's centre is the mean energy of the middle 80% of its filled states, over all its element's atoms, and its marks are the means around their 10% and 90% points. Its count includes its share of the bonds, so a formally empty shell has one too.", "Energies are from the Fermi level, and states are counted down to −12 eV, or −17 for Ba 5p. A shell may have gaps between its marks, so its centre is a mean and needn't be a level. Weight in a distant band can pull a mark far out, and the centre too.", "Densities of states are of both spins, and are converged to about 5%, except beside narrow peaks and in dips. Those at the Fermi level are averaged over about 0.1 eV, so beside a steep edge they take in its tail.", "The rest of the states lies in shells that aren't named, such as most elements' outer s, or in no orbital, as between the atoms. Most metals' empty p shells aren't projected on, so their neighbours' counts and shares take in part of that weight.", "The empty d shell of Ba is projected on for the shares, and not for the counts.", "The d shell of Ba is wide enough to take in part of the neighbours' states, so its weight at the Fermi level can be too high.", "These states are calculated without spin–orbit coupling, which would split Au 5d and Ba 5p."], "structure": {"cell": {"a": 15.717, "b": 4.663, "c": 15.863}, "sites": [["Ba", "4c", 0.0303, 0.25, 0.1223], ["Ba", "4c", 0.2125, 0.25, 0.7441], ["Ba", "4c", 0.2551, 0.25, 0.4774], ["Ba", "4c", 0.4658, 0.25, 0.8845], ["Ag", "4c", 0.3693, 0.25, 0.0898], ["Au", "4c", 0.1076, 0.25, 0.925], ["Au", "4c", 0.1508, 0.25, 0.2981]], "relaxed_in": "r²SCAN", "starting_structure": "a calculated one from the Alexandria database"}, "values": {"filled_shells": {"Ba 5p": {"electrons_per_atom": 6.0, "centre_eV": -14.46, "lower_mark_eV": -14.6, "upper_mark_eV": -14.3}, "Ag 4d": {"electrons_per_atom": 9.9, "centre_eV": -4.85, "lower_mark_eV": -4.9, "upper_mark_eV": -4.7}, "Au 5d": {"electrons_per_atom": 9.8, "centre_eV": -4.8, "lower_mark_eV": -4.9, "upper_mark_eV": -4.7}}, "states_at_the_fermi_level_per_eV_per_atom": 0.59, "mean_states_per_eV_per_atom_in_ranges_from_the_fermi_level": {"−1.5 to 0 eV": 0.48, "−0.3 to 0 eV": 0.64, "0 to 0.3 eV": 0.66, "0 to 1.5 eV": 1.32}, "shares_at_the_fermi_level_percent": {"Ba 5d": 62, "Au 5d": 1, "the rest": 37}, "states_at_the_fermi_level_per_eV_per_atom_of_its_element": {"Ba 5d": 0.64, "Ag 4d": 0.012, "Au 5d": 0.018}}, "ground_state": {"method": "r²SCAN", "program": "our DFT code", "energy_above_hull_meV_per_atom": 26, "magnetic_order": "none"}, "notes_on_the_results": {"notes": ["Within 1.5 eV of the Fermi level the density of states, per eV and atom and averaged over about 0.1 eV, is highest (1.91) at +1.05 eV. Unaveraged, it is under 0.002, as in a gap or a very light band, from about −2.32 to −1.37 eV."]}, "run_times": {"this_property": ["Our DFT code, r²SCAN single point with density of states, 2 runs (28 atoms, 72 k-points, 350-point k-mesh for the density of states): 4.5 to 10 min each on 16 vCPUs (Intel Xeon).", "Of these, the runs added for the analysis of the shells (methods run: r²SCAN) used 71 vCPU-minutes.", "Of these, the runs added for the analysis of the Fermi level (methods run: r²SCAN) used 2.8 vCPU-hours.", "A calculation may also rest on runs that weren't added for it."]}}